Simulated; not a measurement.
{"formula": "KTlPuCl6", "space_group": "Cc", "property": "relaxed structure and formation energy", "method": {"name": "r²SCAN+U (U = 1 eV on Pu)", "program": "dft", "known_error": "On 18 oxides and halides of Np and Pu in our tests, each left out of the fit of its elements' energies, it missed measured formation enthalpies by 0.04 eV per atom on average, but, partly against estimated enthalpies, it put some halides 0.05 to 0.27 too low."}, "notes": ["A learned potential took the relaxation's first steps, and DFT finished it. No distortion of lower symmetry was looked for, except any that an order of spins or orbitals brings, so the crystal may be unstable against one.", "The values with spin–orbit coupling rest on a further run, with no atom moved and the spins started along c. All the others leave it out.", "The hull is built from a list of measured and predicted phases of these elements, in the same method. Most of those were relaxed by a learned potential and then loosely by DFT, which in a few left the potential's cell as it was.", "The energies of the metals with a U, and of O₂, F₂ and Cl₂, each have a shift that is fitted to measured formation enthalpies.", "The density takes Pu's mass number as 244.", "A label such as Cl1 counts that element's sites, in the structure's order.", "The formation energy is relative to bcc K, hcp Tl, Pu's fitted energy and Cl₂'s fitted energy.", "Our list of phases has no other structure of this formula, so none was compared.", "The moments on plutonium are the spins alone, without the orbital moment, which opposes the spin and is usually as large or larger. The real moments on plutonium, and their order, may be quite different, or they may vanish.", "Plutonium has no stable isotope, so this crystal is radioactive.", "The formation energy isn't corrected for spin–orbit coupling.", "In our tests on NpO₂ and PuO₂, the gap in r²SCAN+U was 0.9 to 1.4 eV too narrow (against the measured gaps in McCleskey et al., J. Appl. Phys. 113, 013515, 2013).", "r²SCAN+U can choose the wrong magnetic order, or give one to a crystal that really has none."], "caution": "Some of these results are doubtful; see the notes after them.", "structure": {"cell": {"a": 7.353, "b": 12.971, "c": 11.408, "beta": 90.37}, "sites": [["K", "4a", 0, 0.1752, 0], ["Tl", "4a", 0.0052, 0.4855, 0.2752], ["Pu", "4a", 0.0027, 0.1553, 0.3993], ["Cl", "4a", 0.0677, 0.013, 0.7828], ["Cl", "4a", 0.2048, 0.2642, 0.2587], ["Cl", "4a", 0.2302, 0.2978, 0.7629], ["Cl", "4a", 0.2853, 0.4605, 0.0222], ["Cl", "4a", 0.2958, 0.1089, 0.5191], ["Cl", "4a", 0.4363, 0.1692, 0.0026]], "relaxed_in": "r²SCAN+U (U = 1 eV on Pu)", "before_relaxation": {"source": "a calculated one from the Alexandria database", "space_group": "P-31c", "cell": {"a": 7.704, "c": 12.66}, "sites": [["K", "2c", "1/3", "2/3", 0.25], ["Tl", "2b", 0, 0, 0], ["Pu", "2d", "2/3", "1/3", 0.25], ["Cl", "12i", 0.0549, 0.3889, 0.6323]]}}, "values": {"formation_energy_eV_per_atom": -1.939, "energy_above_hull_meV_per_atom": 8, "band_gap_eV": 1.58, "gap_is_direct": false, "least_direct_gap_eV": 1.6, "density_g_per_cm3": 4.27, "volume_Å3_per_atom": 30.22, "magnetic_order": "ferromagnetic", "kind_of_order_is_decided_in_this_method": false, "net_moment_μB_per_formula_unit": 4.0, "band_gap_with_spin_orbit_eV": 1.57, "dimensions_of_bonding": 3, "is_polar": true, "nearest_neighbours_Å": {"Pu–Cl": 2.6, "K–Cl": 3.19, "Tl–Cl": 3.22}, "neighbours": {"K": "8 Cl at 3.19 to 3.62 Å [2 more Cl at 4.07 to 4.15 Å]", "Tl": "8 Cl at 3.22 to 3.57 Å [1 more Cl at 3.95 Å]", "Pu": "6 Cl (2 at 2.60 and 4 at 2.61 Å) [PuCl₆ octahedron, angles 85 to 98°]", "Cl1 and Cl6": "1 Pu at 2.60 to 2.61 Å, 1 Tl at 3.22 to 3.32 Å and 1 K at 3.21 to 3.29 Å", "Cl2 and Cl3": "1 Pu at 2.60 to 2.61 Å, 1 Tl at 3.23 to 3.26 Å and 2 K at 3.50 to 3.62 Å", "Cl4 and Cl5": "1 Pu at 2.61 Å, 1 K at 3.19 to 3.21 Å and 2 Tl at 3.51 to 3.57 Å"}, "lowest_mixture_of_other_formulas": [{"formula": "KTlCl4", "space_group": "I4_1/a", "share_of_atoms": 0.333, "formation_energy_eV_per_atom": -1.357, "structure_is_from": "the Materials Project"}, {"formula": "K2PuCl5", "space_group": "Pnma", "share_of_atoms": 0.222, "formation_energy_eV_per_atom": -2.403, "structure_is_from": "the Materials Project"}, {"formula": "Tl2PuCl5", "space_group": "Pnma", "share_of_atoms": 0.222, "formation_energy_eV_per_atom": -1.865, "structure_is_from": "Alexandria"}, {"formula": "PuCl3", "space_group": "P6_3/m", "share_of_atoms": 0.222, "formation_energy_eV_per_atom": -2.461, "structure_is_from": "the Materials Project"}], "energy_above_that_mixture_meV_per_atom": 8}, "notes_on_the_results": {"notes": ["The lowest orders that were compared lie within 1 meV per magnetic atom of each other, so in this method the crystal would order only below about 10 K, if at all, unless other pairs of spins couple more strongly.", "The crystal's relaxation moved far from the starting structure.", "The crystal's relaxation began in space group P-31c with 18 atoms in the primitive cell, and didn't keep that symmetry.", "Through its 8 Cl, Tl shares edges with 2 Tl and 3 Pu, and corners with 2 Pu. Through its 6 Cl, Pu shares edges with 3 Tl, and corners with 2 Tl. That count leaves out K.", "The magnetic order is undecided, since the lowest states are too close to rank with confidence.", "Occupations of the f shells' natural orbitals, out of 1 for each spin, with U = 1 eV on Pu: Pu, majority 0.99 × 4, 0.20, 0.18, 0.08 and minority 0.13, 0.11, 0.09, 0.04 × 2, 0.03, 0.00. These 5f orbitals are found without spin–orbit coupling, which would mix them, so the real states are combinations of them.", "The electrons with a U may settle in several states, and this is the lowest that a search found in this cell. The orbitals with a U have less symmetry than the starting structure, and the atoms were free to follow. An order of f orbitals can distort a crystal far more here than it really does.", "The band gap is indirect, from a point near k = (0, 0.4, 0.33) to the zone-boundary point k = (0, 1, 0). Both edges of the gap belong to the majority spin. The least direct gap within one spin lies at a point near k = (0, 0.5, 0). Here k is in the reciprocal axes of the conventional cell."]}, "run_times": {"relaxation_and_ground_state": ["The learned potential PET-OMat, first guess at the structure, which DFT may not use (18 atoms): 10 s on 4 vCPUs (AMD EPYC).", "r²SCAN+U single point, 10 runs (18 atoms, spin-polarised): from 60 s (12 k-points, light settings) to 2.9 min (18 k-points) on 4 vCPUs, summing to 17 min.", "r²SCAN+U single point, 15 runs (spin-polarised, light settings): from 30 s (36 atoms, 8 k-points) to 7.3 min (36 atoms, 50 k-points) on 16 vCPUs, summing to 19 min.", "r²SCAN+U search for the lowest filling of the orbitals, 3 runs (18 atoms, spin-polarised, light settings): from 55 s (8 k-points) to 9.3 min (2×2×2 k-mesh) on 4 vCPUs (Intel Xeon), summing to 16 min.", "r²SCAN+U relaxation, 5 runs (18 atoms, spin-polarised): from 85 s to 4.7 min (both of those: 18 k-points, 4 steps) on 16 vCPUs (Intel Xeon), summing to 18 min.", "r²SCAN+U relaxation, unconverged (18 atoms, 18 k-points, spin-polarised, 30 steps): 28 min on 16 vCPUs (Intel Xeon).", "r²SCAN+U single point with band energies, 3 runs (18 atoms, spin-polarised): from 60 s (18 k-points, bands at 12 k-points) to 2.3 min (75 k-points, bands at 47 k-points) on 16 vCPUs, summing to 4.8 min.", "r²SCAN+U+SOC single point with band energies (18 atoms, 18 k-points, bands at 12 k-points): 4.8 min on 16 vCPUs (Intel Xeon).", "Together these used 22 vCPU-hours."]}}